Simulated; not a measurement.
{"formula": "LaAgOS", "space_group": "P4/nmm", "property": "band gap under pressure", "method": {"name": "r²SCAN, from cells of slightly less and more volume with the shape and atoms relaxed, at 0 K", "program": "dft", "known_error": "In our tests of r²SCAN on nine mostly stiff crystals without moments, the gap's dE/d ln V was on average 1.0 eV from the measured one and its dE/dP 7 meV per GPa, though a soft crystal's error per GPa can be many times that."}, "notes": ["The remaining notes are on the crystal's structure and ground state.", "r²SCAN puts Cu's and Ag's filled d levels too high, so such a compound's gap is typically 0.6 to 1.1 eV too narrow, and can close."], "values": {"gap_slope_with_pressure_meV_per_GPa": 25.5, "gap_slope_with_log_volume_eV": -1.97, "least_direct_gap_slope_with_log_volume_eV": -1.97, "hydrostatic_bulk_modulus_GPa": 77.2}, "structure": {"origin_choice": 2, "cell": {"a": 4.069, "c": 9.099}, "sites": [["Ag", "2a", 0.75, 0.25, 0], ["La", "2c", 0.25, 0.25, 0.3646], ["O", "2b", 0.75, 0.25, 0.5], ["S", "2c", 0.25, 0.25, 0.8081]], "relaxed_in": "r²SCAN", "starting_structure": "a measured one from the Crystallography Open Database"}, "ground_state": {"method": "r²SCAN", "program": "dft", "energy_above_hull_meV_per_atom": 0, "band_gap_eV": 1.77, "magnetic_order": "none"}, "notes_on_the_results": {"notes": ["With 2% less and more volume (steps of 0.02 in ln V), and the shape and atoms relaxed, the pressure changes by +1.61 and −1.48 GPa, which is a bulk modulus of 77.2 GPa. Each 1% of volume changes a by 0.23% and c by 0.54%.", "The r²SCAN gap changes by +39 meV when squeezed and by −40 meV when stretched, so dE/d ln V is −1.97 eV and dE/dP is 25.5 meV per GPa.", "The gap stays direct, so the least direct gap has nearly the same slope."]}, "run_times": {"this_property": ["r²SCAN relaxation in a fixed cell, 5 runs (8 atoms, 256 k-points): from 23 s (3 steps) to 45 s (5 steps) on 4 vCPUs (AMD EPYC), summing to 2.7 min.", "r²SCAN single point with band energies, 3 runs (8 atoms, 64 k-points, bands at 24 k-points): 6 to 7 s each on 4 vCPUs (AMD EPYC), summing to 19 s.", "Together these used 12 vCPU-minutes."]}}